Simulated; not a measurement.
{"material": "amorphous Ca₀.₇Si₀.₃O₁.₃ on Ga₂AsP", "family": "amorphous insulators on silicon, germanium and other cubic channels", "design": {"channel": "Ga2AsP", "host": "Ca", "guest": "Si", "share": 0.3, "nitrogen": 0}, "what": "one periodic stack of amorphous Ca₀.₇Si₀.₃O₁.₃ and Ga₂AsP(001), with two interfaces", "formula": "Ca42Ga48As20O90P20Si18", "method": "A stack is periodic, with two abrupt interfaces on Ga₂AsP(001), and has no native oxide, interlayer, hydrogen or fixed charge. Both of the channel's faces end in Ga. The insulator has just enough extra anions to take the electrons of the faces' cut bonds. The channel is an unstrained, ordered cell of eight atoms, and not a random alloy. The insulator was melted and quenched between the faces by the learned potential PET-MAD, with every mass set to 25 u, under restraints that keep the channel whole, its back bonds free of anions, the anions apart and the film unpolarised. Then r²SCAN relaxed it for up to about eight steps at one k-point, with the channel's inner planes held, and lined up the two sides by the potentials at their atoms. The insulator's edges are medians over 6 cells of the glass alone, which PET-MAD quenched and r²SCAN relaxed. They are from PBE0 with 1/ε∞ of exact exchange, in one snapshot of PET-MAD's zero-point and 300 K vibrations. The channel's edges are HSE06's at r²SCAN's lattice, with the valence edge raised as spin–orbit coupling raises r²SCAN's. The code is our DFT code, but for the channel's lattice and spin–orbit shift and the glass's ε∞, which are VASP's.", "check_against_measurements": {"summary": "This method failed its check, against internal photoemission from one group on 12 channels and photoemission from seven groups on silicon. Between channels, a change in the insulator's conduction edge over the channel's valence edge was 0.68 eV off (root mean square), where 0.5 was allowed and predicting no change gives 0.70. A change of insulator was 0.69 eV off for electrons, against 0.64, and 0.87 for holes, against 0.92. Without silica, both were about twice as far off as predicting no change. Against internal photoemission, the conduction edges of insulators other than silica lay 0.5 eV too low on silicon, on average, and 0.5 eV too high on germanium. Barriers for holes were 0.7 eV too high on average, and Al₂O₃'s and HfO₂'s on silicon 0.9 to 2.3 eV too high. Nine of the alloy channels weren't compared, SiGe among them. The channel's gap, which the barrier for electrons subtracts, is unchecked, as are the density, the permittivity and the bonds.", "properties": {}}, "caveats": ["The potential feels no long-range field, and it sets where the ions near the interface end up, and so the interface's dipole. Melting eight pairs again in r²SCAN moved their mean barriers by up to 0.7 eV, and the standard errors leave that out.", "A stack has a gap if r²SCAN gives it over 0.3 eV at its one k-point. The others are averaged in, and the mean is unsound if they are the majority.", "By our own rule, a cell is partly crystallised if its cations' strongest Bragg peak is over half a perfect crystal's. Glassy ones have 0.15 to 0.4 of it, and some lie between.", "The hybrid's gaps of these glasses can miss those of real films by about 2 eV either way. Silica's is 9.9 eV against a measured 8.9 (Afanas'ev and Stesmans, 2000)."], "this_stack": {"electron_barrier_ev": 1.801, "hole_barrier_ev": 2.72, "r2scan_gap_at_one_k_point_ev": 1.819}, "mean_of_all_stacks": {"electron_barrier_ev": 1.758, "hole_barrier_ev": 2.765, "percent_with_a_gap": 100.0}, "partly_crystallised": false, "strongest_bragg_peak_of_the_cations": 0.175, "mean_atom_of_the_channel_faces": {"bonds_to_insulator_anions": 1.938, "bonds_to_insulator_cations": 0.062, "bonds_along_the_face": 0.0, "share_with_under_four_bonds": 0.062}, "largest_force_left_ev_angstrom": 0.06, "quench_ps": 14.1, "structure_from_learned_potential": {"lattice_angstrom": [[11.115, 0.0, 0.0], [0.0, 11.115, 0.0], [0.0, 0.0, 34.739]], "sites_fractional": [["Ga", 0.0219, 0.0191, 0.4009], ["Ga", 0.2246, 0.2262, 0.3877], ["Ga", 0.046, 0.5302, 0.4017], ["Ga", 0.2306, 0.764, 0.3944], ["Ga", 0.5392, 0.9966, 0.4016], ["Ga", 0.7176, 0.238, 0.4022], ["Ga", 0.5068, 0.5167, 0.4041], ["Ga", 0.7356, 0.7422, 0.4003], ["P", 0.1318, 0.3861, 0.3582], ["As", 0.3869, 0.1134, 0.3626], ["P", 0.1139, 0.8858, 0.3563], ["As", 0.3764, 0.6352, 0.3614], ["P", 0.6129, 0.3751, 0.3621], ["As", 0.8745, 0.1337, 0.3628], ["P", 0.6356, 0.8726, 0.3573], ["As", 0.8818, 0.6217, 0.3621], ["Ga", 0.0021, 0.2518, 0.3201], ["Ga", 0.2476, 0.0002, 0.3192], ["Ga", 0.9996, 0.7485, 0.3193], ["Ga", 0.2552, 0.509, 0.3192], ["Ga", 0.503, 0.2498, 0.3203], ["Ga", 0.7537, 0.0051, 0.3201], ["Ga", 0.5059, 0.7512, 0.3197], ["Ga", 0.7457, 0.497, 0.3221], ["P", 0.125, 0.125, 0.28], ["As", 0.375, 0.375, 0.28], ["P", 0.125, 0.625, 0.28], ["As", 0.375, 0.875, 0.28], ["P", 0.625, 0.125, 0.28], ["As", 0.875, 0.375, 0.28], ["P", 0.625, 0.625, 0.28], ["As", 0.875, 0.875, 0.28], ["Ga", 0.0044, 0.0, 0.24], ["Ga", 0.2456, 0.25, 0.24], ["Ga", 0.0044, 0.5, 0.24], ["Ga", 0.2456, 0.75, 0.24], ["Ga", 0.5044, 0.0, 0.24], ["Ga", 0.7456, 0.25, 0.24], ["Ga", 0.5044, 0.5, 0.24], ["Ga", 0.7456, 0.75, 0.24], ["P", 0.125, 0.375, 0.2], ["As", 0.375, 0.125, 0.2], ["P", 0.125, 0.875, 0.2], ["As", 0.375, 0.625, 0.2], ["P", 0.625, 0.375, 0.2], ["As", 0.875, 0.125, 0.2], ["P", 0.625, 0.875, 0.2], ["As", 0.875, 0.625, 0.2], ["Ga", 0.0044, 0.25, 0.16], ["Ga", 0.2456, 0.0, 0.16], ["Ga", 0.0044, 0.75, 0.16], ["Ga", 0.2456, 0.5, 0.16], ["Ga", 0.5044, 0.25, 0.16], ["Ga", 0.7456, 0.0, 0.16], ["Ga", 0.5044, 0.75, 0.16], ["Ga", 0.7456, 0.5, 0.16], ["P", 0.125, 0.125, 0.12], ["As", 0.375, 0.375, 0.12], ["P", 0.125, 0.625, 0.12], ["As", 0.375, 0.875, 0.12], ["P", 0.625, 0.125, 0.12], ["As", 0.875, 0.375, 0.12], ["P", 0.625, 0.625, 0.12], ["As", 0.875, 0.875, 0.12], ["Ga", 0.0019, 0.0009, 0.077], ["Ga", 0.2492, 0.2473, 0.0806], ["Ga", 0.0002, 0.5053, 0.0784], ["Ga", 0.2433, 0.7543, 0.0795], ["Ga", 0.5072, 0.9981, 0.0784], ["Ga", 0.7492, 0.2443, 0.0793], ["Ga", 0.5068, 0.498, 0.0815], ["Ga", 0.7553, 0.7431, 0.0777], ["P", 0.1291, 0.3789, 0.0424], ["As", 0.3785, 0.1248, 0.0381], ["P", 0.1245, 0.8707, 0.036], ["As", 0.3813, 0.6289, 0.0442], ["P", 0.6219, 0.3678, 0.0417], ["As", 0.868, 0.1223, 0.0357], ["P", 0.633, 0.8668, 0.0363], ["As", 0.881, 0.625, 0.031], ["Ga", 0.0247, 0.2448, 0.0041], ["Ga", 0.2293, 0.0184, 0.9997], ["Ga", 0.9953, 0.7767, 0.9864], ["Ga", 0.2631, 0.4945, 0.0059], ["Ga", 0.4774, 0.2817, 0.9993], ["Ga", 0.7612, 0.9609, 0.991], ["Ga", 0.5334, 0.7117, 0.002], ["Ga", 0.7268, 0.4926, 0.0], ["O", 0.4204, 0.8961, 0.5797], ["Si", 0.148, 0.6023, 0.5733], ["Ca", 0.7163, 0.5699, 0.9103], ["Ca", 0.5633, 0.7459, 0.6011], ["O", 0.1405, 0.6537, 0.4228], ["O", 0.0066, 0.5984, 0.5867], ["O", 0.4689, 0.7739, 0.9563], ["O", 0.6286, 0.723, 0.5409], ["Ca", 0.4194, 0.5229, 0.9346], ["Si", 0.7544, 0.9685, 0.7212], ["O", 0.0243, 0.1808, 0.7673], ["Si", 0.036, 0.0554, 0.7407], ["O", 0.5173, 0.8913, 0.6474], ["Ca", 0.7799, 0.9875, 0.467], ["O", 0.3717, 0.3921, 0.9831], ["Si", 0.7643, 0.6773, 0.8204], ["O", 0.8464, 0.2675, 0.8953], ["O", 0.8533, 0.7893, 0.528], ["O", 0.7035, 0.8904, 0.7588], ["O", 0.393, 0.2997, 0.6223], ["O", 0.6518, 0.4017, 0.6605], ["Ca", 0.2742, 0.8081, 0.5393], ["Ca", 0.5095, 0.0224, 0.9473], ["Ca", 0.9097, 0.0939, 0.938], ["O", 0.8285, 0.7799, 0.8475], ["Si", 0.2368, 0.7042, 0.8551], ["O", 0.8001, 0.181, 0.6438], ["O", 0.7421, 0.5635, 0.6131], ["O", 0.7375, 0.8637, 0.5905], ["Ca", 0.7294, 0.2593, 0.6983], ["Ca", 0.9262, 0.4478, 0.8443], ["Ca", 0.6936, 0.0123, 0.6391], ["O", 0.5256, 0.1564, 0.8785], ["Si", 0.4633, 0.2269, 0.5889], ["Ca", 0.1844, 0.843, 0.6451], ["O", 0.2507, 0.7279, 0.693], ["Si", 0.5526, 0.771, 0.9165], ["O", 0.3039, 0.0125, 0.6383], ["Ca", 0.8938, 0.891, 0.7946], ["Ca", 0.1845, 0.5096, 0.8022], ["Si", 0.9397, 0.3051, 0.7712], ["O", 0.0898, 0.9476, 0.7669], ["O", 0.1228, 0.1515, 0.4208], ["Ca", 0.5802, 0.7635, 0.6981], ["O", 0.5487, 0.3999, 0.893], ["O", 0.8689, 0.3259, 0.5529], ["O", 0.0164, 0.4236, 0.7832], ["Ca", 0.7042, 0.3139, 0.5088], ["O", 0.5076, 0.8937, 0.8952], ["Si", 0.4298, 0.9718, 0.6202], ["Ca", 0.7214, 0.1987, 0.8482], ["Si", 0.9347, 0.2, 0.5383], ["O", 0.8566, 0.2817, 0.8089], ["Ca", 0.9839, 0.1032, 0.64], ["Si", 0.8769, 0.3649, 0.9293], ["O", 0.6259, 0.7256, 0.8074], ["Ca", 0.7427, 0.3265, 0.6059], ["O", 0.4376, 0.4953, 0.4506], ["O", 0.2382, 0.5821, 0.963], ["O", 0.5358, 0.6116, 0.6495], ["O", 0.9823, 0.3021, 0.955], ["Ca", 0.5731, 0.6414, 0.4831], ["O", 0.0977, 0.6526, 0.8502], ["O", 0.6719, 0.9518, 0.5205], ["Ca", 0.9728, 0.9035, 0.5684], ["O", 0.8742, 0.3435, 0.7316], ["O", 0.6088, 0.5858, 0.9763], ["O", 0.222, 0.7114, 0.595], ["O", 0.6956, 0.7765, 0.9221], ["O", 0.9556, 0.1034, 0.572], ["O", 0.763, 0.4055, 0.9556], ["O", 0.1474, 0.6095, 0.7467], ["O", 0.7411, 0.6164, 0.6881], ["O", 0.9175, 0.4896, 0.9083], ["Ca", 0.1923, 0.278, 0.571], ["O", 0.381, 0.7373, 0.4836], ["Ca", 0.2497, 0.1914, 0.6662], ["O", 0.1108, 0.2594, 0.6292], ["O", 0.1694, 0.619, 0.5269], ["O", 0.7629, 0.8749, 0.6853], ["O", 0.3695, 0.1864, 0.5553], ["O", 0.4779, 0.8128, 0.7531], ["Ca", 0.2649, 0.7844, 0.9387], ["O", 0.5302, 0.6468, 0.8938], ["O", 0.7781, 0.3189, 0.4429], ["O", 0.1169, 0.1274, 0.9807], ["Ca", 0.3634, 0.4974, 0.6359], ["O", 0.8482, 0.6739, 0.7824], ["O", 0.5129, 0.0933, 0.608], ["O", 0.0612, 0.7406, 0.9394], ["O", 0.3103, 0.6803, 0.8148], ["O", 0.548, 0.9522, 0.8148], ["O", 0.8499, 0.1576, 0.5017], ["Si", 0.263, 0.3064, 0.8568], ["O", 0.8047, 0.7795, 0.4455], ["Ca", 0.113, 0.5435, 0.9142], ["O", 0.0422, 0.0374, 0.8959], ["O", 0.6373, 0.615, 0.4177], ["Si", 0.3792, 0.8684, 0.4625], ["Ca", 0.8817, 0.7403, 0.65], ["Ca", 0.2631, 0.7879, 0.7584], ["Ca", 0.2614, 0.5705, 0.4717], ["Ca", 0.804, 0.5172, 0.4459], ["O", 0.5079, 0.8934, 0.4417], ["O", 0.9837, 0.9721, 0.4489], ["Ca", 0.491, 0.0305, 0.5349], ["O", 0.2452, 0.1619, 0.8494], ["O", 0.233, 0.8437, 0.8694], ["O", 0.0283, 0.6212, 0.6808], ["O", 0.3371, 0.3921, 0.8273], ["O", 0.6671, 0.0741, 0.7086], ["Ca", 0.3936, 0.0006, 0.8529], ["O", 0.1278, 0.3641, 0.8631], ["Ca", 0.0603, 0.4531, 0.6377], ["O", 0.2949, 0.6192, 0.8887], ["O", 0.0683, 0.2245, 0.5169], ["O", 0.839, 0.0352, 0.8397], ["Si", 0.7222, 0.8362, 0.5439], ["O", 0.2703, 0.8764, 0.4312], ["Si", 0.4877, 0.273, 0.9042], ["Ca", 0.9938, 0.7826, 0.4776], ["Si", 0.6696, 0.5438, 0.6544], ["O", 0.7427, 0.5508, 0.8422], ["O", 0.6484, 0.1005, 0.4235], ["O", 0.0028, 0.4635, 0.4469], ["O", 0.3492, 0.9702, 0.4946], ["O", 0.3375, 0.3017, 0.8998], ["Ca", 0.013, 0.8376, 0.8852], ["Ca", 0.9737, 0.2678, 0.4577], ["O", 0.8897, 0.0129, 0.7349], ["O", 0.7223, 0.5093, 0.5018], ["Ca", 0.0165, 0.1455, 0.8429], ["O", 0.0007, 0.894, 0.6311], ["Ca", 0.4773, 0.5481, 0.8419], ["O", 0.3009, 0.9863, 0.9523], ["Ca", 0.8242, 0.5821, 0.5528], ["Ca", 0.198, 0.1332, 0.9204], ["Si", 0.1655, 0.6106, 0.7004], ["O", 0.1043, 0.8883, 0.52], ["Ca", 0.918, 0.5566, 0.7368], ["O", 0.9034, 0.905, 0.9718], ["Ca", 0.7075, 0.9235, 0.8748], ["Si", 0.5791, 0.8497, 0.7845], ["O", 0.2086, 0.4759, 0.5891], ["O", 0.7107, 0.0334, 0.9465], ["Ca", 0.1524, 0.0423, 0.4855], ["O", 0.099, 0.0852, 0.7001], ["O", 0.5841, 0.2783, 0.568], ["O", 0.2197, 0.4885, 0.6797], ["O", 0.5069, 0.227, 0.9491]]}, "structure_after_r2scan": {"lattice_angstrom": [[11.115, 0.0, 0.0], [0.0, 11.115, 0.0], [0.0, 0.0, 34.739]], "sites_fractional": [["Ga", 0.0173, 0.0161, 0.4012], ["Ga", 0.2211, 0.2246, 0.3892], ["Ga", 0.0384, 0.5269, 0.402], ["Ga", 0.2237, 0.7616, 0.3947], ["Ga", 0.5339, 0.9974, 0.4021], ["Ga", 0.7138, 0.236, 0.4026], ["Ga", 0.5026, 0.512, 0.4039], ["Ga", 0.729, 0.7385, 0.401], ["P", 0.1301, 0.3849, 0.3589], ["As", 0.3833, 0.1132, 0.363], ["P", 0.1106, 0.8845, 0.356], ["As", 0.3733, 0.6353, 0.3621], ["P", 0.6108, 0.3733, 0.362], ["As", 0.8718, 0.1329, 0.3632], ["P", 0.6317, 0.8725, 0.3582], ["As", 0.8771, 0.621, 0.3623], ["Ga", 0.0014, 0.2508, 0.3203], ["Ga", 0.2457, 0.9991, 0.3192], ["Ga", 0.9975, 0.7463, 0.3192], ["Ga", 0.254, 0.5077, 0.3194], ["Ga", 0.5013, 0.2482, 0.3202], ["Ga", 0.7513, 0.0032, 0.3203], ["Ga", 0.5045, 0.7503, 0.3198], ["Ga", 0.7435, 0.4954, 0.322], ["P", 0.125, 0.125, 0.28], ["As", 0.375, 0.375, 0.28], ["P", 0.125, 0.625, 0.28], ["As", 0.375, 0.875, 0.28], ["P", 0.625, 0.125, 0.28], ["As", 0.875, 0.375, 0.28], ["P", 0.625, 0.625, 0.28], ["As", 0.875, 0.875, 0.28], ["Ga", 0.0044, 0.0, 0.24], ["Ga", 0.2456, 0.25, 0.24], ["Ga", 0.0044, 0.5, 0.24], ["Ga", 0.2456, 0.75, 0.24], ["Ga", 0.5044, 0.0, 0.24], ["Ga", 0.7456, 0.25, 0.24], ["Ga", 0.5044, 0.5, 0.24], ["Ga", 0.7456, 0.75, 0.24], ["P", 0.125, 0.375, 0.2], ["As", 0.375, 0.125, 0.2], ["P", 0.125, 0.875, 0.2], ["As", 0.375, 0.625, 0.2], ["P", 0.625, 0.375, 0.2], ["As", 0.875, 0.125, 0.2], ["P", 0.625, 0.875, 0.2], ["As", 0.875, 0.625, 0.2], ["Ga", 0.0044, 0.25, 0.16], ["Ga", 0.2456, 0.0, 0.16], ["Ga", 0.0044, 0.75, 0.16], ["Ga", 0.2456, 0.5, 0.16], ["Ga", 0.5044, 0.25, 0.16], ["Ga", 0.7456, 0.0, 0.16], ["Ga", 0.5044, 0.75, 0.16], ["Ga", 0.7456, 0.5, 0.16], ["P", 0.125, 0.125, 0.12], ["As", 0.375, 0.375, 0.12], ["P", 0.125, 0.625, 0.12], ["As", 0.375, 0.875, 0.12], ["P", 0.625, 0.125, 0.12], ["As", 0.875, 0.375, 0.12], ["P", 0.625, 0.625, 0.12], ["As", 0.875, 0.875, 0.12], ["Ga", 0.004, 0.9998, 0.0782], ["Ga", 0.2483, 0.2467, 0.0802], ["Ga", 0.9999, 0.5051, 0.0786], ["Ga", 0.2423, 0.7543, 0.0798], ["Ga", 0.5065, 0.9973, 0.0794], ["Ga", 0.7472, 0.2464, 0.0801], ["Ga", 0.5061, 0.4985, 0.0812], ["Ga", 0.7546, 0.7404, 0.0788], ["P", 0.1251, 0.3763, 0.0425], ["As", 0.3765, 0.1199, 0.0387], ["P", 0.1207, 0.8691, 0.0369], ["As", 0.3795, 0.6303, 0.0441], ["P", 0.6186, 0.3648, 0.0418], ["As", 0.8695, 0.1222, 0.039], ["P", 0.6281, 0.8635, 0.041], ["As", 0.8782, 0.6234, 0.0319], ["Ga", 0.0197, 0.2399, 0.0043], ["Ga", 0.2268, 0.0138, 0.0001], ["Ga", 0.9868, 0.7785, 0.9879], ["Ga", 0.2603, 0.493, 0.0072], ["Ga", 0.4746, 0.2733, 0.9995], ["Ga", 0.7555, 0.9682, 0.0001], ["Ga", 0.5305, 0.7185, 0.0024], ["Ga", 0.7217, 0.4943, 0.0014], ["O", 0.3942, 0.896, 0.5797], ["Si", 0.1559, 0.5838, 0.571], ["Ca", 0.7225, 0.5839, 0.9108], ["Ca", 0.5233, 0.7369, 0.5969], ["O", 0.1315, 0.6528, 0.423], ["O", 0.0182, 0.5973, 0.5873], ["O", 0.4673, 0.779, 0.9562], ["O", 0.5985, 0.7219, 0.5388], ["Ca", 0.4224, 0.5178, 0.9382], ["Si", 0.7376, 0.9578, 0.7182], ["O", 0.996, 0.1823, 0.7678], ["Si", 0.0124, 0.0598, 0.7405], ["O", 0.5007, 0.8774, 0.6455], ["Ca", 0.7701, 0.9815, 0.4666], ["O", 0.3752, 0.3936, 0.9868], ["Si", 0.7622, 0.6739, 0.8193], ["O", 0.8225, 0.2573, 0.8994], ["O", 0.8396, 0.7619, 0.5297], ["O", 0.689, 0.8846, 0.7571], ["O", 0.3844, 0.2874, 0.6207], ["O", 0.6468, 0.3831, 0.6591], ["Ca", 0.2651, 0.7968, 0.5363], ["Ca", 0.4984, 0.0154, 0.9438], ["Ca", 0.8749, 0.085, 0.9369], ["O", 0.8312, 0.7767, 0.8453], ["Si", 0.219, 0.6842, 0.8542], ["O", 0.7935, 0.1579, 0.6442], ["O", 0.7638, 0.5276, 0.613], ["O", 0.7224, 0.8366, 0.5915], ["Ca", 0.7139, 0.2373, 0.6969], ["Ca", 0.9285, 0.4571, 0.844], ["Ca", 0.6826, 0.9931, 0.6365], ["O", 0.5039, 0.1417, 0.8789], ["Si", 0.4579, 0.216, 0.5878], ["Ca", 0.1872, 0.8244, 0.6384], ["O", 0.2375, 0.7127, 0.6882], ["Si", 0.5422, 0.7694, 0.9146], ["O", 0.2928, 0.0087, 0.6406], ["Ca", 0.8788, 0.892, 0.7916], ["Ca", 0.1745, 0.4878, 0.7986], ["Si", 0.9129, 0.3056, 0.7732], ["O", 0.0603, 0.9543, 0.7684], ["O", 0.1188, 0.1481, 0.4216], ["Ca", 0.5783, 0.7438, 0.6921], ["O", 0.5212, 0.3861, 0.8915], ["O", 0.8681, 0.3212, 0.5519], ["O", 0.9952, 0.4244, 0.7801], ["Ca", 0.6958, 0.3068, 0.5078], ["O", 0.4819, 0.8805, 0.891], ["Si", 0.4156, 0.9678, 0.6204], ["Ca", 0.7006, 0.2057, 0.8508], ["Si", 0.9279, 0.1919, 0.5371], ["O", 0.846, 0.2868, 0.8144], ["Ca", 0.9786, 0.0866, 0.6396], ["Si", 0.8628, 0.3588, 0.9305], ["O", 0.6249, 0.7347, 0.8109], ["Ca", 0.7429, 0.3039, 0.6053], ["O", 0.432, 0.4829, 0.4499], ["O", 0.2365, 0.5771, 0.9633], ["O", 0.5413, 0.5932, 0.6419], ["O", 0.9671, 0.2934, 0.9563], ["Ca", 0.5619, 0.6263, 0.4831], ["O", 0.0849, 0.6214, 0.851], ["O", 0.6758, 0.9424, 0.5231], ["Ca", 0.9552, 0.8951, 0.566], ["O", 0.831, 0.3376, 0.7365], ["O", 0.6107, 0.5951, 0.9778], ["O", 0.2516, 0.6769, 0.593], ["O", 0.685, 0.7907, 0.916], ["O", 0.9439, 0.0961, 0.5714], ["O", 0.7522, 0.4107, 0.9563], ["O", 0.1654, 0.5841, 0.7434], ["O", 0.7342, 0.6005, 0.685], ["O", 0.9113, 0.4798, 0.9089], ["Ca", 0.1855, 0.2526, 0.5706], ["O", 0.3722, 0.728, 0.4805], ["Ca", 0.2373, 0.1901, 0.6675], ["O", 0.0993, 0.2462, 0.6286], ["O", 0.1686, 0.6084, 0.525], ["O", 0.757, 0.8602, 0.6839], ["O", 0.3668, 0.1729, 0.5539], ["O", 0.4788, 0.7721, 0.7487], ["Ca", 0.2572, 0.7762, 0.937], ["O", 0.5265, 0.6367, 0.8964], ["O", 0.7727, 0.3171, 0.4435], ["O", 0.1178, 0.1268, 0.9827], ["Ca", 0.3555, 0.4866, 0.6297], ["O", 0.8347, 0.669, 0.7793], ["O", 0.5054, 0.0831, 0.6081], ["O", 0.0507, 0.7353, 0.9411], ["O", 0.294, 0.6617, 0.8142], ["O", 0.5083, 0.9354, 0.807], ["O", 0.8403, 0.1518, 0.5012], ["Si", 0.2419, 0.2863, 0.8562], ["O", 0.7981, 0.776, 0.4463], ["Ca", 0.1071, 0.5316, 0.9164], ["O", 0.0148, 0.0278, 0.8958], ["O", 0.6311, 0.6115, 0.419], ["Si", 0.3729, 0.8623, 0.4616], ["Ca", 0.8789, 0.724, 0.6464], ["Ca", 0.2721, 0.7555, 0.754], ["Ca", 0.2533, 0.5584, 0.4688], ["Ca", 0.7986, 0.5147, 0.4464], ["O", 0.5026, 0.8957, 0.4429], ["O", 0.9769, 0.9674, 0.449], ["Ca", 0.4868, 0.0166, 0.5341], ["O", 0.2241, 0.1424, 0.8486], ["O", 0.208, 0.824, 0.8681], ["O", 0.0176, 0.5985, 0.6816], ["O", 0.3196, 0.3718, 0.8277], ["O", 0.6412, 0.0535, 0.7041], ["Ca", 0.3635, 0.984, 0.8492], ["O", 0.107, 0.343, 0.8619], ["Ca", 0.0497, 0.4393, 0.6338], ["O", 0.2874, 0.607, 0.8882], ["O", 0.0619, 0.2116, 0.5161], ["O", 0.8045, 0.0362, 0.837], ["Si", 0.7096, 0.8162, 0.5443], ["O", 0.2632, 0.8761, 0.431], ["Si", 0.4621, 0.2593, 0.9038], ["Ca", 0.9845, 0.7748, 0.4759], ["Si", 0.6717, 0.5229, 0.6503], ["O", 0.7422, 0.5522, 0.8434], ["O", 0.642, 0.1008, 0.4249], ["O", 0.9988, 0.4607, 0.4479], ["O", 0.3402, 0.957, 0.4958], ["O", 0.312, 0.282, 0.8999], ["Ca", 0.9963, 0.83, 0.8857], ["Ca", 0.9673, 0.2625, 0.4567], ["O", 0.8661, 0.0175, 0.7323], ["O", 0.7169, 0.5016, 0.5028], ["Ca", 0.9906, 0.1408, 0.8425], ["O", 0.0005, 0.8769, 0.6277], ["Ca", 0.4502, 0.532, 0.8468], ["O", 0.288, 0.976, 0.952], ["Ca", 0.8392, 0.5534, 0.5523], ["Ca", 0.1742, 0.1172, 0.9201], ["Si", 0.1593, 0.5907, 0.697], ["O", 0.0923, 0.8784, 0.52], ["Ca", 0.8864, 0.5436, 0.7328], ["O", 0.8874, 0.9028, 0.9757], ["Ca", 0.6703, 0.905, 0.8587], ["Si", 0.5655, 0.8341, 0.7801], ["O", 0.2008, 0.4501, 0.5845], ["O", 0.6868, 0.0449, 0.9602], ["Ca", 0.1461, 0.0319, 0.4844], ["O", 0.0804, 0.091, 0.7011], ["O", 0.5797, 0.268, 0.5679], ["O", 0.2134, 0.4727, 0.6743], ["O", 0.4864, 0.2193, 0.9486]]}, "definitions": "The barrier for holes is the channel's valence edge less the insulator's, and that for electrons is the insulator's conduction edge less the channel's. By our own rule, the glass's valence edge passes over one filled level for every 20 anions, which in oxides usually puts it 0.2 to 0.7 eV under the highest, and with nitrogen can put it further. Its conduction edge passes over up to as many empty levels that are spread over fewer than ten atoms.", "run_times": ["r²SCAN and HSE06 on the channel's crystal in our DFT code (8 atoms): 49 s on 16 vCPUs (AMD EPYC).", "melt, quench and vibrations of the glass with PET-MAD, 6 runs (115 atoms): 1,193 to 2,113 s each on 4 vCPUs (Intel Xeon).", "r²SCAN relaxation of the glass in our DFT code, 6 runs (115 atoms): 186 to 749 s each on 16 vCPUs (AMD EPYC).", "levels of the glass in our DFT code, once with HSE06 and twice with dielectric-dependent PBE0, 6 runs (115 atoms): 310 to 515 s each on 16 vCPUs (AMD EPYC).", "melt and quench of the insulator on the channel with PET-MAD, 10 runs (238 atoms): 510 to 1,295 s each on 16 vCPUs (AMD EPYC, Intel Xeon).", "r²SCAN relaxation of the stack in our DFT code, 10 runs (238 atoms): 265 to 829 s each on 16 vCPUs (AMD EPYC, Intel Xeon)."]}